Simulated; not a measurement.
{"formula": "C24H18Cu2I2N4O3", "space_group": "C2", "property": "point defect", "of": {"defect": "H vacancy", "site_is_one_of": [["H", "4c", 0.0077, 0.6583, 0.2894], ["H", "4c", 0.0391, 0.4168, 0.5349], ["H", "4c", 0.0604, 0.1053, 0.0832], ["H", "4c", 0.0897, 0.5744, 0.2151], ["H", "4c", 0.1089, 0.8744, 0.9093], ["H", "4c", 0.1327, 0.8896, 0.6755], ["H", "4c", 0.1492, 0.3613, 0.0828], ["H", "4c", 0.1878, 1.0008, 0.5515], ["H", "4c", 0.2428, 0.7831, 0.4039]]}, "method": {"name": "HSE06 supercell at one k-point, with the atoms held where r²SCAN+rVV10 left them after a search in PBEsol, and corrected for its size", "program": "VASP 6.6.1, with our DFT code for the band gap and the permittivities, and pydefect 0.10.1 for the correction"}, "notes": ["The study in r²SCAN has these doubts, which the hybrid hasn't tested. A second hole may bond the N that has lost its H to a neighbouring anion, and the search began from few such forms, if any. In our runs in r²SCAN, over fifteen H vacancies on O or N relaxed to such a bond, and most of those were positive up to 1 or 2 eV above the valence-band top. So here a stable positive charge may be missing, or its level too low.", "The remaining notes are on the crystal's structure and ground state.", "r²SCAN binds monovalent Cu in halides too weakly against divalent Cu and the metal, by 0.3 to 0.5 eV for each Cu atom in our tests against measurement. So it makes the real CuCl, CuBr and CuI unstable, and halides with less Cu too stable.", "r²SCAN+rVV10 puts Cu's and Ag's filled d levels too high, so such a compound's gap is typically 0.6 to 1.1 eV too narrow, and can close."], "caution": "Some of these results are doubtful; see the notes after them.", "structure": {"cell": {"a": 31.136, "b": 4.059, "c": 8.848, "beta": 98.56}, "sites": [["N", "4c", 0.1059, 0, 0.6187], ["N", "4c", 0.1987, 0.5631, 0.237], ["H", "4c", 0.0077, 0.6583, 0.2894], ["H", "4c", 0.0391, 0.4168, 0.5349], ["H", "4c", 0.0604, 0.1053, 0.0832], ["H", "4c", 0.0897, 0.5744, 0.2151], ["H", "4c", 0.1089, 0.8744, 0.9093], ["H", "4c", 0.1327, 0.8896, 0.6755], ["H", "4c", 0.1492, 0.3613, 0.0828], ["H", "4c", 0.1878, 1.0008, 0.5515], ["H", "4c", 0.2428, 0.7831, 0.4039], ["Cu", "4c", 0.2442, 0.4677, 0.1034], ["C", "4c", 0.0174, 0.4808, 0.7519], ["C", "4c", 0.0237, 0.394, 0.9051], ["C", "4c", 0.044, 0.3507, 0.6544], ["C", "4c", 0.0565, 0.176, 0.9636], ["C", "4c", 0.0774, 0.1353, 0.7117], ["C", "4c", 0.0835, 0.0491, 0.8665], ["C", "4c", 0.0976, 0.9514, 0.465], ["C", "4c", 0.1234, 0.621, 0.2609], ["C", "4c", 0.1338, 0.8024, 0.3951], ["C", "4c", 0.1564, 0.5032, 0.1873], ["C", "4c", 0.1776, 0.8554, 0.4497], ["C", "4c", 0.2086, 0.7339, 0.3674], ["O", "2a", 0, 0.5618, 0], ["O", "4c", 0.0636, 0.0256, 0.3835], ["I", "4c", 0.2013, 0.484, 0.8271]], "relaxed_in": "r²SCAN+rVV10", "starting_structure": "a measured one from the Crystallography Open Database"}, "values": {"host_band_gap_eV": 2.38, "stable_charges": [0, -1], "further_charges_may_be_stable": true, "transition_levels": [{"charges": "0/-1", "above_valence_band_eV": 1.11, "below_conduction_band_eV": 1.27}]}, "ground_state": {"method": "r²SCAN+rVV10", "program": "our DFT code", "energy_above_hull_meV_per_atom": 227, "magnetic_order": "none"}, "notes_on_the_results": {"notes": ["Charges from +3 to −1 were calculated, in a supercell of 159 atoms whose images lie 8.8 Å apart. There, at one mean-value k-point, away from Γ, VASP relaxed ten defect structures with PBEsol, and then, with r²SCAN+rVV10, the best at each charge that the defect held. A relaxation stops, often at its first step in the second functional, once it is predicted to gain under 4 meV more in the first or 8 meV in the second, and that gain is counted. One that runs out of steps may have up to 50 meV left. The size correction (after Kumagai and Oba) uses a static permittivity of 3.8 to 5.5 by axis. Of the nine sites that H has, only three were calculated.", "VASP then ran HSE06 on two of the defect's structures and on the perfect cell, with the atoms held. Those are the states that were stable in r²SCAN or might become so, and the hybrid hasn't tested any other charge. The valence-band top is the perfect cell's highest level, moved by r²SCAN's step from its k-point to the true top, and the gap of 2.4 eV is HSE06's by our DFT code. These values leave out spin–orbit coupling, which narrows the ground state's gap by 0.04 eV.", "As the Fermi level rises through the gap, the defect's charge goes from 0 to −1. (0/−1) lies 1.11 eV above the valence-band top and 1.27 eV below the conduction-band bottom. No positive state was found to be stable in the gap.", "Counting from the valence-band top, the study from r²SCAN+rVV10's energies, in the same gap, has (0/−1) at 1.07 eV.", "At a charge of 0, with one unpaired electron and 69% of the atoms' spin on one N, two C and one O, its nearest N (at first 1.01 Å away) moves about 0.1 Å inwards. At a charge of −1, its nearest N (at first 1.01 Å away) moves about 0.05 Å inwards.", "It didn't settle on every site, so a lower one may have been missed.", "The study in r²SCAN has this doubt. The charge +1 would be stable if its energy weren't taken to move with the valence-band top from r²SCAN to HSE06. In our runs HSE06 gave about two thirds of such defects a positive charge, so any level near that band may be wrong, and +1 may be stable.", "The remaining notes are on the crystal's structure and ground state.", "Its volume ends 5% smaller than in the measured structure from which it began. The calculation leaves out thermal and zero-point expansion."], "on_the_method": {"known_error": "This sort of defect wasn't checked systematically, but donors' levels deeper than 0.1 eV were 0.3 eV from measured ones on average, and anion vacancies' 0.5 eV."}}, "run_times": {"this_property": ["Our DFT code, r²SCAN single point, 2 runs (53 atoms): 20 s (36 k-points) and 31 s (80 k-points) on 16 vCPUs (AMD EPYC).", "Our DFT code, r²SCAN single point with band energies, 2 runs (53 atoms, 36 k-points): 21 s (bands at 10 k-points) and 31 s (bands at 50 k-points) on 16 vCPUs (AMD EPYC).", "Our DFT code, HSE06 single point with band energies (53 atoms, 49 k-points, bands at 1 k-point): 9.3 min on 32 vCPUs (Intel Xeon).", "Our DFT code, r²SCAN single point with band energies (53 atoms, 49 k-points, bands at 4 k-points): 17 s on 16 vCPUs (AMD EPYC).", "Our DFT code, r²SCAN DFPT Γ-point phonons, permittivity and Born charges with their ground state (53 atoms, 48 k-points, further k-points of its own for the field's response): 9.4 min on 16 vCPUs (AMD EPYC).", "pydefect, finite-size charge corrections, 8 runs: 2 to 4 s each on 4 vCPUs, summing to 24 s.", "Its runs, timed or not, include those on the perfect crystal, and the semilocal search for the defect's structures."]}}